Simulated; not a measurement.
{"formula": "Y3Ir2AuZn3", "space_group": "P-62m", "property": "optical response and colour of a metal", "method": {"name": "r²SCAN", "program": "dft", "known_error": "In our tests on 21 metals, its reflectance near 633 nm missed the measured one by 4 percentage points in the median, but by 19 to 28 in copper, TiN and AuAl₂, and in an earlier test by 38 in VN."}, "notes": ["The spectrum is that of independent particles, without local fields or spin–orbit coupling. The free electrons' damping isn't calculated, but taken as 0.1 eV. The transitions between bands are smeared by 0.1 eV, and their lifetimes, which would smooth peaks and dips, are left out.", "A reflectance is a flat surface's at normal incidence, and the colour is that of its mirror reflection in daylight. They and ε are means over polarisations. The film is free-standing and has that mean ε, and the sunlight is AM1.5G. The sphere is far smaller than the wavelength, and a value for a range is a mean over photon energy. The dip is the lowest clear local minimum from 390 to 750 nm, and its place is only rough.", "The lowest plasmon is taken as the first energy at which ε₁ rises through zero with an ε₂ under 2, or under 5 if that zero is sharp. The strongest peak of energy loss can lie far higher. Over 8 eV ε₁ often grazes zero, so the plasmon can be many eV wide, and another zero could have counted. Its energy hasn't been tested against measurement."], "structure": {"cell": {"a": 7.237, "c": 3.852}, "sites": [["Y", "3f", 0.4111, 0, 0], ["Ir", "2d", "1/3", "2/3", 0.5], ["Au", "1a", 0, 0, 0], ["Zn", "3g", 0.7369, 0, 0.5]], "relaxed_in": "r²SCAN", "starting_structure": "a calculated one from the Open Quantum Materials Database"}, "values": {"unscreened_plasma_energy_of_free_electrons_eV": 3.52, "least_unscreened_plasma_energy_over_polarisations_eV": 2.84, "polarisation_of_plasmon_and_onset": "along c", "lowest_plasmon_eV": 12.93, "interband_onset_eV": null, "reflectance_percent": {"450 nm": 55, "550 nm": 52, "633 nm": 61, "650 nm": 64}, "permittivity_at_633_nm": {"ε1": -6.2, "ε2": 15}, "dip_in_reflectance": {"wavelength_nm": 510, "reflectance_percent": 49}, "interband_ε2": {"0.5 eV": 81, "0.75 eV": 64, "1 eV": 42, "1.25 eV": 35, "1.5 eV": 31, "2 eV": 14, "3 eV": 16, "5 eV": 7.1}, "plasmonic_quality_−ε1/ε2_at_633_nm": 0.42, "colour_CIELAB": {"L*": 78, "a*": 6, "b*": -1, "C*": 6}, "sunlight_absorbed_by_an_opaque_piece_percent": 38, "daylight_through_a_10_nm_film_percent": 28, "width_of_hyperbolic_range_eV": 0.0, "absorption_of_a_small_sphere_in_water_um2_per_um3": {"400 to 700 nm": 16, "700 to 1350 nm": 4.6}, "mean_interband_ε2_from_800_to_2500_nm": 48}, "ground_state": {"method": "r²SCAN", "program": "dft", "energy_above_hull_meV_per_atom": 8, "magnetic_order": "none"}, "notes_on_the_results": {"notes": ["The free electrons' plasma energy is 3.52 eV (2.8 across c and 4.6 along c). The plasmon is given for light polarised along c, where the crystal conducts best. That polarisation's ε₁ first rises through zero at 1.94 eV, but with an ε₂ of 19 that is too damped to count as a plasmon. The lowest zero that is sharp, or has little loss, is the plasmon at 12.93 eV.", "For light polarised along c, the ε₂ of the transitions between bands is already over 1 at 0.3 eV, the lowest energy that is looked at, so no onset is given. A clear window, in which it stays under 1 just above the plasmon, is looked for only where the plasmon lies under 5 eV.", "At 633 nm, by axis, ε is −9.3 + 12i across c and 0.09 + 19i along c. Depending on the polarisation, it reflects 65% across c and 53% along c, a contrast of 12 points.", "The absorption of a small sphere of it in water has no strong, clear peak between 0.5 and 5 eV, but rises to 73 μm² per μm³ by 5 eV. The sphere's plasmon needs ε₁ near −3.5 and a small ε₂.", "From 2.19 eV to 2.56 eV, ε₁ is negative for one polarisation and positive for another, and that is the widest of several such stretches. But to count as hyperbolic it has to be larger in size than ε₂ in both, and no such range is 0.05 eV wide. Within that stretch it comes nearest at 2.41 eV, where ε is −1.2 + 14i across c and 1.5 + 17i along c."]}, "run_times": {"this_property": ["r²SCAN single point with independent-particle optics (9 atoms, 396 k-points, 139 bands, k·p interpolation between the k-points): 98 s on 4 vCPUs (AMD EPYC)."]}}